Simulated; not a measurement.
{"formula": "WSe2", "space_group": "R3m", "property": "point defect", "of": {"defect": "Se vacancy", "site": ["Se", "3a", 0, 0, 0.2491]}, "method": {"name": "r²SCAN+rVV10 supercell at one k-point, searched from several starting structures in PBEsol, corrected for its size, and set against HSE06's band edges", "program": "VASP 6.6.1, with our DFT code for the band edges and the permittivity, and pydefect 0.10.1 for the correction", "known_error": "Seven anion vacancies' levels were 0.6 eV from measured ones on average; formation energies were 0.5 eV off for Schottky and Frenkel pairs, nearly all in halides, and a like calculation of neutral oxygen vacancies was 0.8 eV off."}, "notes": ["Charges from +2 to −2 were calculated, in a supercell of 48 atoms whose images lie 10.1 Å apart. There, at one mean-value k-point, away from Γ, VASP relaxed eleven defect structures with PBEsol, and then, with r²SCAN+rVV10, the best at each charge that the defect held. A relaxation stops, often at its first step in the second functional, once it is predicted to gain under 4 meV more in the first or 8 meV in the second, and that gain is counted. One that runs out of steps may have up to 50 meV left. The size correction (after Kumagai and Oba) uses a static permittivity of 6.3 to 14.6 by axis. Of two sites it is on the one that is lowest at a charge of +2, by 0.01 eV in PBEsol. Its other charges were started only there, and on another site its levels may differ.", "The remaining notes are on the crystal's structure and ground state.", "The gap in r²SCAN+rVV10 is typically 20 to 30% too narrow, by our tests.", "With spin–orbit coupling a gap in r²SCAN+rVV10 is usually too narrow, so it needn't be nearer the real one than the gap without."], "structure": {"cell": {"a": 3.302, "c": 19.741}, "sites": [["W", "3a", 0, 0, 0], ["Se", "3a", 0, 0, 0.2491], ["Se", "3a", 0, 0, 0.4177]], "relaxed_in": "r²SCAN+rVV10", "starting_structure": "a calculated one from the Alexandria database"}, "values": {"host_band_gap_eV": 1.54, "stable_charges": [0, -1], "transition_levels": [{"charges": "0/-1", "above_valence_band_eV": 1.1, "below_conduction_band_eV": 0.44}], "formation_energy_with_fermi_level_at_valence_band_top_eV": {"0": 2.13, "-1": 3.23, "-2": 4.79}, "formation_energy_with_fermi_level_in_mid_gap_eV": 2.13, "growth_for_these_energies": {"favours_the_defect": "most", "chemical_potentials_from_elements_at_0_K_eV": {"Se": -0.92}, "in_equilibrium_with": ["elemental W"]}, "opposite_growth": {"chemical_potentials_from_elements_at_0_K_eV": {"Se": 0.0}, "in_equilibrium_with": ["elemental Se"], "adds_to_formation_energy_eV": 0.92}, "unpaired_electrons": {"0": 0, "-1": 1}, "capture_of_a_carrier": {"charge_before": -1, "captures": "hole", "zero_phonon_line_eV": 1.1, "relaxation_energy_eV": 0.12, "mean_phonon_energy_meV": 16, "huang_rhys_factor": 7.2, "classical_barrier_to_nonradiative_capture_eV": 2.05, "emission_peak_if_radiative_eV": 0.98, "emission_width_at_300_K_eV": 0.19}}, "ground_state": {"method": "r²SCAN+rVV10", "program": "our DFT code", "energy_above_hull_meV_per_atom": 0, "magnetic_order": "none"}, "notes_on_the_results": {"notes": ["Aligned by the mean electrostatic potential, HSE06's valence-band top lies 0.18 eV below r²SCAN+rVV10's, and its conduction-band bottom 0.20 eV above r²SCAN+rVV10's, whose gap is 1.16 eV with the supercell's settings. These values leave out spin–orbit coupling, which narrows the ground state's gap by 0.15 eV. Unless it is said below, a deep level stays put while those edges move, so its depth changes by that edge's shift.", "At a charge of 0, its 3 nearest W (at first 2.53 Å away) move about 0.05 Å inwards. At a charge of −1, with one unpaired electron and 49% of the atoms' spin on one W, its 3 nearest W (at first 2.53 Å away) move by under 0.05 Å on average.", "At a charge of −1 the defect can capture a hole from the valence-band top, which frees 1.10 eV. The atoms then move, by 2.3 amu^½ Å in mass-weighted distance, and give 0.12 eV to phonons, so the emission peaks at 0.98 eV. By the forces that set off that motion, the phonons' mean energy is 16 meV, and so the Huang–Rhys factor is 7.2. That makes the band 0.10 eV wide at half its height in the cold, and 0.19 eV at 300 K. The two states' parabolas cross 2.1 eV up, which is the classical barrier to capture without light. Any error in HSE06's gap passes into these energies. Stiff modes rule the phonons' mean energy, so the Huang–Rhys factor is a lower bound. In our tests in GaN, this method's emission peaks were 0.15 to 0.9 eV too low."]}, "run_times": {"this_property": ["Our DFT code, r²SCAN single point, 2 runs (3 atoms): 5 s (196 k-points) and 8 s (722 k-points) on 4 vCPUs (AMD EPYC).", "Our DFT code, r²SCAN single point with band energies, 4 runs (3 atoms): from 5 s (196 k-points, bands at 26 k-points) to 8 s (196 k-points, bands at 112 k-points) on 4 vCPUs (AMD EPYC), summing to 24 s.", "Our DFT code, HSE06 single point with band energies (3 atoms, 256 k-points, bands at 4 k-points): 21 s on 16 vCPUs (AMD EPYC).", "Our DFT code, r²SCAN DFPT Γ-point phonons, permittivity and Born charges with their ground state (3 atoms, 256 k-points, further k-points of its own for the field's response): 15 s on 4 vCPUs (AMD EPYC).", "pydefect, finite-size charge corrections, 12 runs: 2 to 4 s each on 4 vCPUs (AMD EPYC), summing to 36 s.", "Its runs, timed or not, include those on the perfect crystal, and any on an element, but not those behind its hull of competing phases."]}}